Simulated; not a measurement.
{"series": "Ions by the loss of Cl from MCl3(NCMe), in the gas", "what_changes": "the central atom, M", "about": "These values are gathered from the members' own records, and the series may have further members that aren't given here. A pair of members is compared in the methods that have both. The methods disagree on it if two put it in opposite orders, each by more than any stated margin, and it's otherwise too close to tell if one is within that margin. Signs are counted likewise. A percentage is null where the mean size is within the margin. Agreement between methods doesn't show that they're right.", "quantities": [{"quantity": "the threshold at 0 K of dissociative attachment, with the electron on what is lost, in eV", "methods_and_checks": ["A threshold is the least energy that an electron has to bring for the parts at rest, with no barrier or resonance calculated, and a negative one means that the step gives out energy. Single points in PySCF, in a triple-zeta basis with diffuse functions (quadruple zeta for CCSD(T)), on ωB97X-D3(BJ) structures, with a shared spin–orbit shift and, unless the value is vertical, zero-point energy. A member may never have been made. Each ion has the lowest form that any start reached. Other isomers weren't searched for, and may lie lower. Thresholds of attachment aren't checked against measurements."], "members": [{"member": "e⁻ + ScCl3(NCMe) → ScCl2(NCMe) + Cl⁻", "note": "ScCl2(NCMe) has 1 further Sc–C contact at a bonding distance (2.28 Å).", "ωB97M-V": 1.42, "PBE0-D3(BJ)": 1.3, "r²SCAN-D4": 1.26, "B2GP-PLYP-D3(BJ)": 1.6, "CCSD(T)": 1.64}, {"member": "e⁻ + YCl3(NCMe) → YCl2(NCMe) + Cl⁻", "note": "YCl2(NCMe) has 1 further Y–C contact at a bonding distance (2.44 Å).", "ωB97M-V": 1.64, "PBE0-D3(BJ)": 1.49, "r²SCAN-D4": 1.45, "B2GP-PLYP-D3(BJ)": 1.76, "CCSD(T)": 1.74}, {"member": "e⁻ + LaCl3(NCMe) → LaCl2(NCMe) + Cl⁻", "note": "LaCl2(NCMe) has 1 further La–C contact at a bonding distance (2.61 Å).", "ωB97M-V": 1.54, "PBE0-D3(BJ)": 1.39, "r²SCAN-D4": 1.33, "B2GP-PLYP-D3(BJ)": 1.66, "CCSD(T)": 1.59}, {"member": "e⁻ + MoCl3(NCMe) → MoCl2(NCMe) + Cl⁻", "note": "MoCl3(NCMe) has 1 further Mo–C contact at a bonding distance (1.99 Å). MoCl2(NCMe) has 1 further Mo–C contact at a bonding distance (1.98 Å). The methods disagree on the spin of MoCl3(NCMe): the quartet is lower in ωB97M-V, by up to 0.03 eV. The relaxed MoCl3(NCMe) is taken as the doublet in every method.", "ωB97M-V": -0.51, "PBE0-D3(BJ)": -0.38, "r²SCAN-D4": -0.26, "B2GP-PLYP-D3(BJ)": -0.29, "CCSD(T)": -0.41}, {"member": "e⁻ + BCl3(NCMe) → BCl2(NCMe) + Cl⁻", "ωB97M-V": 0.1, "PBE0-D3(BJ)": -0.04, "r²SCAN-D4": -0.15, "B2GP-PLYP-D3(BJ)": 0.14, "CCSD(T)": 0.21}, {"member": "e⁻ + AlCl3(NCMe) → AlCl2(NCMe) + Cl⁻", "note": "AlCl2(NCMe) has 1 further Al–C contact at a bonding distance (2.03 Å).", "ωB97M-V": 1.63, "PBE0-D3(BJ)": 1.5, "r²SCAN-D4": 1.46, "B2GP-PLYP-D3(BJ)": 1.73, "CCSD(T)": 1.74}, {"member": "e⁻ + GaCl3(NCMe) → GaCl2(NCMe) + Cl⁻", "ωB97M-V": 0.84, "PBE0-D3(BJ)": 0.85, "r²SCAN-D4": 0.8, "B2GP-PLYP-D3(BJ)": 0.94, "CCSD(T)": 0.97}, {"member": "e⁻ + InCl3(NCMe) → InCl2(NCMe) + Cl⁻", "ωB97M-V": 0.42, "PBE0-D3(BJ)": 0.39, "r²SCAN-D4": 0.34, "B2GP-PLYP-D3(BJ)": 0.44, "CCSD(T)": 0.48}], "agreement": {"margin": 0.05, "all methods": {"on_each_member's_sign": {"agree": 7, "disagree": 1}, "on_each_pair's_order": {"agree": 26, "disagree": 0, "too_close_to_tell": 2}}, "PBE0-D3(BJ) against ωB97M-V": {"on_each_member's_sign": {"agree": 7, "disagree": 0, "too_close_to_tell": 1}, "on_each_pair's_order": {"agree": 27, "disagree": 0, "too_close_to_tell": 1}, "mean_difference": -0.0725, "mean_absolute_difference_as_percent_of_the_mean_size": 10.6, "mean_absolute_difference_in_changes_between_members_as_percent_of_their_mean_size": 11.6}, "r²SCAN-D4 against ωB97M-V": {"on_each_member's_sign": {"agree": 7, "disagree": 1}, "on_each_pair's_order": {"agree": 27, "disagree": 0, "too_close_to_tell": 1}, "mean_difference": -0.106, "mean_absolute_difference_as_percent_of_the_mean_size": 16.7, "mean_absolute_difference_in_changes_between_members_as_percent_of_their_mean_size": 17.6}, "B2GP-PLYP-D3(BJ) against ωB97M-V": {"on_each_member's_sign": {"agree": 8, "disagree": 0}, "on_each_pair's_order": {"agree": 27, "disagree": 0, "too_close_to_tell": 1}, "mean_difference": 0.113, "mean_absolute_difference_as_percent_of_the_mean_size": 11.1, "mean_absolute_difference_in_changes_between_members_as_percent_of_their_mean_size": 8.2}, "CCSD(T) against ωB97M-V": {"on_each_member's_sign": {"agree": 8, "disagree": 0}, "on_each_pair's_order": {"agree": 26, "disagree": 0, "too_close_to_tell": 2}, "mean_difference": 0.11, "mean_absolute_difference_as_percent_of_the_mean_size": 10.9, "mean_absolute_difference_in_changes_between_members_as_percent_of_their_mean_size": 5.9}}}, {"quantity": "the threshold at 0 K of dissociative ionisation, in eV", "methods_and_checks": ["A threshold is the least energy that an electron has to bring for the parts at rest, with no barrier or resonance calculated, and a negative one means that the step gives out energy. Single points in PySCF, in a triple-zeta basis with diffuse functions (quadruple zeta for CCSD(T)), on ωB97X-D3(BJ) structures, with a shared spin–orbit shift and, unless the value is vertical, zero-point energy. A member may never have been made. Each ion has the lowest form that any start reached. Other isomers weren't searched for, and may lie lower. The check that follows covers only the members that are marked as within it. On 16 measured thresholds of dissociative ionisation (of halomethanes, three hydrides and three carbonyls), ωB97M-V is off by a mean of 0.25 eV (2.1%), which passes the limit of 3% that was set beforehand, as do its trends."], "members": [{"member": "e⁻ + ScCl3(NCMe) → ScCl2(NCMe)⁺ + Cl + 2 e⁻", "ωB97M-V": 11.03, "PBE0-D3(BJ)": 10.97, "r²SCAN-D4": 11.03, "B2GP-PLYP-D3(BJ)": 11.08, "CCSD(T)": 11.14}, {"member": "e⁻ + YCl3(NCMe) → YCl2(NCMe)⁺ + Cl + 2 e⁻", "ωB97M-V": 10.87, "PBE0-D3(BJ)": 10.78, "r²SCAN-D4": 10.82, "B2GP-PLYP-D3(BJ)": 10.89, "CCSD(T)": 10.93}, {"member": "e⁻ + LaCl3(NCMe) → LaCl2(NCMe)⁺ + Cl + 2 e⁻", "ωB97M-V": 10.43, "PBE0-D3(BJ)": 10.35, "r²SCAN-D4": 10.37, "B2GP-PLYP-D3(BJ)": 10.47, "CCSD(T)": 10.43}, {"member": "e⁻ + MoCl3(NCMe) → MoCl2(NCMe)⁺ (rearranged) + Cl + 2 e⁻", "note": "MoCl3(NCMe) has 1 further Mo–C contact at a bonding distance (1.99 Å). MoCl2(NCMe)⁺ has 1 stretched or broken Mo–C bond (3.23 Å). So this value isn't comparable with an intact ion's. The methods disagree on the spin of MoCl3(NCMe): the quartet is lower in ωB97M-V, by up to 0.03 eV. The relaxed MoCl3(NCMe) is taken as the doublet in every method. CCSD(T) is unsure, since its triples move it by 0.63 eV for this value.", "ωB97M-V": 10.47, "PBE0-D3(BJ)": 10.63, "r²SCAN-D4": 10.85, "B2GP-PLYP-D3(BJ)": 10.76, "CCSD(T)": 10.68}, {"member": "e⁻ + BCl3(NCMe) → BCl2(NCMe)⁺ + Cl + 2 e⁻", "ωB97M-V": 9.99, "PBE0-D3(BJ)": 9.98, "r²SCAN-D4": 9.96, "B2GP-PLYP-D3(BJ)": 9.94, "CCSD(T)": 10.05}, {"member": "e⁻ + AlCl3(NCMe) → AlCl2(NCMe)⁺ (rearranged) + Cl + 2 e⁻", "note": "AlCl2(NCMe)⁺ has 1 stretched or broken Al–C bond (3.03 Å). So this value isn't comparable with an intact ion's.", "ωB97M-V": 10.98, "PBE0-D3(BJ)": 10.95, "r²SCAN-D4": 10.99, "B2GP-PLYP-D3(BJ)": 10.95, "CCSD(T)": 11.04}, {"member": "e⁻ + GaCl3(NCMe) → GaCl2(NCMe)⁺ + Cl + 2 e⁻", "ωB97M-V": 10.73, "PBE0-D3(BJ)": 10.68, "r²SCAN-D4": 10.76, "B2GP-PLYP-D3(BJ)": 10.72, "CCSD(T)": 10.78}, {"member": "e⁻ + InCl3(NCMe) → InCl2(NCMe)⁺ + Cl + 2 e⁻", "ωB97M-V": 10.63, "PBE0-D3(BJ)": 10.56, "r²SCAN-D4": 10.65, "B2GP-PLYP-D3(BJ)": 10.6, "CCSD(T)": 10.67}], "agreement": {"margin": 0.05, "all methods": {"on_each_member's_sign": {"agree": 8, "disagree": 0}, "on_each_pair's_order": {"agree": 23, "disagree": 2, "too_close_to_tell": 3}}, "PBE0-D3(BJ) against ωB97M-V": {"on_each_member's_sign": {"agree": 8, "disagree": 0}, "on_each_pair's_order": {"agree": 24, "disagree": 1, "too_close_to_tell": 3}, "mean_difference": -0.0288, "mean_absolute_difference_as_percent_of_the_mean_size": 0.6, "mean_absolute_difference_in_changes_between_members_as_percent_of_their_mean_size": 19.7}, "r²SCAN-D4 against ωB97M-V": {"on_each_member's_sign": {"agree": 8, "disagree": 0}, "on_each_pair's_order": {"agree": 23, "disagree": 2, "too_close_to_tell": 3}, "mean_difference": 0.0375, "mean_absolute_difference_as_percent_of_the_mean_size": 0.7, "mean_absolute_difference_in_changes_between_members_as_percent_of_their_mean_size": 32.1}, "B2GP-PLYP-D3(BJ) against ωB97M-V": {"on_each_member's_sign": {"agree": 8, "disagree": 0}, "on_each_pair's_order": {"agree": 24, "disagree": 1, "too_close_to_tell": 3}, "mean_difference": 0.035, "mean_absolute_difference_as_percent_of_the_mean_size": 0.6, "mean_absolute_difference_in_changes_between_members_as_percent_of_their_mean_size": 26.7}, "CCSD(T) against ωB97M-V": {"on_each_member's_sign": {"agree": 8, "disagree": 0}, "on_each_pair's_order": {"agree": 25, "disagree": 0, "too_close_to_tell": 3}, "mean_difference": 0.0737, "mean_absolute_difference_as_percent_of_the_mean_size": 0.7, "mean_absolute_difference_in_changes_between_members_as_percent_of_their_mean_size": 16.3}}}, {"quantity": "the threshold at 0 K of dissociative attachment, with the electron on what remains, in eV", "methods_and_checks": ["A threshold is the least energy that an electron has to bring for the parts at rest, with no barrier or resonance calculated, and a negative one means that the step gives out energy. Single points in PySCF, in a triple-zeta basis with diffuse functions (quadruple zeta for CCSD(T)), on ωB97X-D3(BJ) structures, with a shared spin–orbit shift and, unless the value is vertical, zero-point energy. A member may never have been made. Each ion has the lowest form that any start reached. Other isomers weren't searched for, and may lie lower. Thresholds of attachment aren't checked against measurements."], "members": [{"member": "e⁻ + ScCl3(NCMe) → ScCl2(NCMe)⁻ (rearranged) + Cl", "note": "ScCl2(NCMe)⁻ has 1 stretched or broken C–C bond (4.40 Å) and 1 new Sc–C contact at a bonding distance (2.18 Å). So this value isn't comparable with an intact ion's.", "ωB97M-V": 1.54, "PBE0-D3(BJ)": 1.78, "r²SCAN-D4": 1.78, "B2GP-PLYP-D3(BJ)": 1.67, "CCSD(T)": 1.55}, {"member": "e⁻ + YCl3(NCMe) → YCl2(NCMe)⁻ (rearranged) + Cl", "note": "YCl2(NCMe)⁻ has 1 stretched or broken C–C bond (4.68 Å) and 1 new Y–C contact at a bonding distance (2.36 Å). So this value isn't comparable with an intact ion's.", "ωB97M-V": 1.67, "PBE0-D3(BJ)": 1.89, "r²SCAN-D4": 1.87, "B2GP-PLYP-D3(BJ)": 1.78, "CCSD(T)": 1.67}, {"member": "e⁻ + LaCl3(NCMe) → LaCl2(NCMe)⁻ (rearranged) + Cl", "note": "LaCl2(NCMe)⁻ has 1 stretched or broken C–C bond (4.97 Å) and 1 new La–C contact at a bonding distance (2.52 Å). So this value isn't comparable with an intact ion's.", "ωB97M-V": 1.85, "PBE0-D3(BJ)": 2.05, "r²SCAN-D4": 2.03, "B2GP-PLYP-D3(BJ)": 1.94, "CCSD(T)": 1.82}, {"member": "e⁻ + MoCl3(NCMe) → MoCl2(NCMe)⁻ (rearranged) + Cl", "note": "MoCl3(NCMe) has 1 further Mo–C contact at a bonding distance (1.99 Å). MoCl2(NCMe)⁻ has 1 stretched or broken Mo–N bond (3.24 Å), 1 stretched or broken C–C bond (3.23 Å) and 1 new Mo–C contact at a bonding distance (2.10 Å). So this value isn't comparable with an intact ion's. That form came from a start with a ligand already split, which anions with most other ligands didn't have. The methods disagree on the spin of MoCl3(NCMe): the quartet is lower in ωB97M-V, by up to 0.03 eV. The relaxed MoCl3(NCMe) is taken as the doublet in every method.", "ωB97M-V": 0.62, "PBE0-D3(BJ)": 0.98, "r²SCAN-D4": 1.1, "B2GP-PLYP-D3(BJ)": 0.97, "CCSD(T)": 0.72}, {"member": "e⁻ + BCl3(NCMe) → BCl2(NCMe)⁻ (rearranged) + Cl", "note": "BCl2(NCMe)⁻ has 1 new B–C contact at a bonding distance (1.50 Å). So this value isn't comparable with an intact ion's.", "ωB97M-V": 1.44, "PBE0-D3(BJ)": 1.4, "r²SCAN-D4": 1.46, "B2GP-PLYP-D3(BJ)": 1.54, "CCSD(T)": 1.47}, {"member": "e⁻ + AlCl3(NCMe) → AlCl2(NCMe)⁻ + Cl", "ωB97M-V": 3.13, "PBE0-D3(BJ)": 3.04, "r²SCAN-D4": 3.1, "B2GP-PLYP-D3(BJ)": 3.22, "CCSD(T)": 3.14}, {"member": "e⁻ + GaCl3(NCMe) → GaCl2(NCMe)⁻ (as loosely held pieces) + Cl", "note": "GaCl2(NCMe)⁻ has 1 stretched or broken Ga–N bond (7.15 Å). Without the long bond, its pieces are GaCl2 (Hirshfeld charge -0.87) and C2H3N (Hirshfeld charge -0.13). So this value isn't comparable with an intact ion's.", "ωB97M-V": 1.35, "PBE0-D3(BJ)": 1.43, "r²SCAN-D4": 1.52, "B2GP-PLYP-D3(BJ)": 1.49, "CCSD(T)": 1.45}, {"member": "e⁻ + InCl3(NCMe) → InCl2(NCMe)⁻ (as loosely held pieces) + Cl", "note": "InCl2(NCMe)⁻ has 1 stretched or broken In–N bond (7.21 Å). Without the long bond, its pieces are InCl2 (Hirshfeld charge -0.87) and C2H3N (Hirshfeld charge -0.13). So this value isn't comparable with an intact ion's.", "ωB97M-V": 0.78, "PBE0-D3(BJ)": 0.74, "r²SCAN-D4": 0.81, "B2GP-PLYP-D3(BJ)": 0.69, "CCSD(T)": 0.72}], "agreement": {"margin": 0.05, "all methods": {"on_each_member's_sign": {"agree": 8, "disagree": 0}, "on_each_pair's_order": {"agree": 26, "disagree": 2}}, "PBE0-D3(BJ) against ωB97M-V": {"on_each_member's_sign": {"agree": 8, "disagree": 0}, "on_each_pair's_order": {"agree": 26, "disagree": 1, "too_close_to_tell": 1}, "mean_difference": 0.116, "mean_absolute_difference_as_percent_of_the_mean_size": 10.3, "mean_absolute_difference_in_changes_between_members_as_percent_of_their_mean_size": 22.7}, "r²SCAN-D4 against ωB97M-V": {"on_each_member's_sign": {"agree": 8, "disagree": 0}, "on_each_pair's_order": {"agree": 26, "disagree": 2}, "mean_difference": 0.161, "mean_absolute_difference_as_percent_of_the_mean_size": 10.9, "mean_absolute_difference_in_changes_between_members_as_percent_of_their_mean_size": 21.6}, "B2GP-PLYP-D3(BJ) against ωB97M-V": {"on_each_member's_sign": {"agree": 8, "disagree": 0}, "on_each_pair's_order": {"agree": 26, "disagree": 1, "too_close_to_tell": 1}, "mean_difference": 0.115, "mean_absolute_difference_as_percent_of_the_mean_size": 8.9, "mean_absolute_difference_in_changes_between_members_as_percent_of_their_mean_size": 14.4}, "CCSD(T) against ωB97M-V": {"on_each_member's_sign": {"agree": 8, "disagree": 0}, "on_each_pair's_order": {"agree": 26, "disagree": 0, "too_close_to_tell": 2}, "mean_difference": 0.02, "mean_absolute_difference_as_percent_of_the_mean_size": 2.7, "mean_absolute_difference_in_changes_between_members_as_percent_of_their_mean_size": 7.8}}}]}